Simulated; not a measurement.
{"property": "hyperfine couplings of a paramagnetic defect, as ESR and ENDOR would see them", "host": "monoclinic ZrO₂", "formula": "ZrO2", "defect": "Cr on a site of Zr", "symbol": "Cr_Zr", "charge": -1, "spin_S": "3/2", "method": "Every coupling is calculated by DFT, and not measured, in the plane-wave PAW program VASP 6.6.1 (a patched build), with the tensors as in Szász, Hornos, Marsman and Gali (Phys. Rev. B 88, 075202). Each is under its method's name: the screened hybrid HSE06; DD-PBE0, an unscreened hybrid with a share of 1/ε∞ = 0.206 of exact exchange (with ε∞ from r²SCAN in our DFT code); the meta-GGA r²SCAN; or the GGA PBEsol. With less exact exchange a trapped carrier tends to spread further. The cell has 144 sites, on r²SCAN's lattice from our DFT code, with the Γ point alone, a cutoff of 400 eV and the PAW files Cr_pv, O and Zr_sv_GW. The starting structure and the spin came from an earlier search over sites, shapes and spins, in r²SCAN and HSE06 in our DFT code. HSE06 relaxed it at that spin, aiming at forces under 0.05 eV/Å. Each method was then made self-consistent at that one structure and spin, from HSE06's orbitals. The contact term includes VASP's perturbative term for the core's polarisation at Cr and O, which VASP finds with a GGA's potential in every method. It leaves out the frozen core's polarisation at Zr. No zero-field splitting is given, since this method can't give one for spins on heavier atoms or on separate anions. The calculation is scalar-relativistic, with no spin–orbit coupling, and so has no g shift and no orbital term. It has no vibrations either. Nuclear spins, moments and abundances are from EasySpin's table, after Stone (IAEA INDC(NDS)-0658 and 0650).", "lab_check": "For transition-metal guests' own nuclei, the method missed its check against 28 measured couplings: HSE06's median error in a coupling's size was 39%, with 8 within 30%. DD-PBE0's was 39%, r²SCAN's 51% and PBEsol's 48%. Even the 16 d³ and d⁵ ions of V to Fe, which have little orbital moment, were all too small in size in HSE06, by 30 to 57%. The 5 d⁷ and d⁸ ions of Co, Ni and Cu, whose orbital term is left out, were all too large, by 15 to 216%. For nuclei other than transition-metal guests' own, the method passed its check against 73 measured couplings of 45 centres: HSE06's median error in a coupling's size was 7%, with 65 within 30%. DD-PBE0's was 7%, r²SCAN's 10% and PBEsol's 19%. HSE06's median error in 16 measured quadrupole couplings' sizes was 8%, and 58 of 71 centres had the point group of their source's model. Signs weren't checked, and many of the measured values were read from abstracts or from others' tables. Another 8 measured centres have no finished calculation.", "known_error": "In tests in HSE06 on a few centres, the largest coupling of the atom with the most spin changed by up to 7% in a cell twice as large (5 centres, in SiC, AlN, Si₃N₄ and HfO₂), by up to 3% with a higher cutoff and finer grids (9 centres), and by under 1% when relaxed further (10). In the first two of those tests, weaker couplings changed by up to 11% and 6%. All of those were at the Γ point. For five more centres in smaller cells of InGaZnO₄, In₂O₃ and ZnO, three of them at a mean-value point, the higher cutoff and finer grids changed none by over 4%. In narrower gaps the spin reaches further, and the errors are larger: for Se⁺ in Si, in PBEsol, 512 sites on a mesh changed the nearest Si's coupling by about 20%, and a weaker one by over a factor of two. Each PAW file was tested on a few small radicals or free ions, against all-electron X2C in PySCF in the same functional, with the coupling's operator by our own code. Each isotope below has VASP's error in a for the worst test with s-like spin, and for the worst with pure p or d spin, whose a comes from polarisation alone, where there was such a test. Those errors are percentages of the all-electron HSE06 value, and a positive one lies on the side away from zero. With p or d spin, much of r²SCAN's and PBEsol's difference from HSE06 in a is this error in the core's treatment, so b and the atoms' spins compare the functionals more fairly. The field gradients weren't tested in that way. Quadrupole couplings of B, Zn, Ga, Ge and In may be somewhat off. Searching 47 defects again, with three times the random moves, found a state that was over 0.1 eV lower at 5 of their 154 stable charges (3%), all in oxides.", "definitions": "Couplings are for H = S·A·I, with the state's whole spin S, and include the sign of the isotope's magnetic moment. The isotropic part a is the contact term. The axial part b is half of the dipolar principal value of largest size, so an axial tensor has a + 2b along its axis and a − b across it. At g = 2, 28.0 MHz splits a line by 1 mT. Vzz is the electric field gradient's principal value of largest size, and η is |Vxx − Vyy|/|Vzz|. In the methods other than HSE06, b and Vzz are from the principal values whose axes lie nearest to HSE06's. An atom's spin is the net spin, in electrons, of all the space that is nearer to it than to any other atom, so a vacancy's is shared among its neighbours. The parts by angular momentum are those within its PAW sphere, which misses much of a diffuse orbital and can take in some of a neighbour's. Places are in Å from the defect's middle. They and the axes are in the Cartesian frame of the primitive cell below. A small v is a vacancy.", "notes": ["Spin lies in the d shell of Cr. Except in high-spin d⁵ and octahedral d³, the missing orbital term can change its couplings by up to a factor of three, or even their sign.", "A small a of Zr is rough, and wasn't used in finding the point group. The couplings were calculated with VASP's fine grid doubled. "], "structure_in_HSE06": {"in_words": "One Cr lies on a 7-fold site of Zr, with 6 O at 1.93 to 2.23 Å.", "atoms_as_element_x_y_z_spin": ["Cr 0.00 0.00 0.00 2.89", "O -1.63 1.04 -0.09 0.02", "O -0.68 -0.75 -1.66 0.01", "O -1.01 -1.51 0.94 0.01", "O 1.14 1.45 -0.99 0.01", "O 1.62 -1.18 -0.71 0.01", "O 0.78 1.31 1.63 0.01", "O 1.39 -1.29 2.05 0.01"]}, "spin_on_all_atoms_by_element": {"HSE06": {"Cr": 2.89, "O": 0.08, "Zr": 0.03}, "DD-PBE0": {"Cr": 2.88, "O": 0.09, "Zr": 0.03}, "r²SCAN": {"Cr": 2.85, "O": 0.12, "Zr": 0.04}, "PBEsol": {"Cr": 2.81, "O": 0.14, "Zr": 0.06}}, "isotopes": {"⁵³Cr": {"I": "3/2", "γ/2π_MHz/T": -2.411, "Q_barn": -0.15, "natural_abundance_percent": 9.501, "tests_on_radicals": {"with pure d spin": {"all_electron_a_in_HSE06_MHz": 62.9, "VASP's_error_percent": {"HSE06": 1, "r²SCAN": 27, "PBEsol": 7}}}}, "¹⁷O": {"I": "5/2", "γ/2π_MHz/T": -5.774, "Q_barn": -0.0256, "natural_abundance_percent": 0.038, "tests_on_radicals": {"with s-like spin": {"all_electron_a_in_HSE06_MHz": -275, "VASP's_error_percent": {"HSE06": 3, "r²SCAN": 15, "PBEsol": 6}}, "with pure p spin": {"all_electron_a_in_HSE06_MHz": -58.8, "VASP's_error_percent": {"HSE06": 5, "r²SCAN": 69, "PBEsol": 19}}, "VASP's_error_in_b_in_HSE06_percent": 2}}, "⁹¹Zr": {"I": "5/2", "γ/2π_MHz/T": -3.975, "Q_barn": -0.176, "natural_abundance_percent": 11.22, "tests_on_radicals": {"with pure d spin": {"all_electron_a_in_HSE06_MHz": 241, "VASP's_error_percent": {"HSE06": 16, "r²SCAN": 58}}, "with s-like spin": {"all_electron_a_in_HSE06_MHz": -255, "VASP's_error_percent": {"HSE06": -12, "r²SCAN": -9, "PBEsol": -10}}, "VASP's_error_in_b_in_HSE06_percent": 0}}}, "about_the_shells": "No symmetry was imposed on the runs. The approximate point group has those of the crystal's operations that keep the nearby atoms within 0.07 Å (0.2 Å in a flexible network, if its bonds match), and the main spins and their couplings within 15%, in HSE06 or on a mesh if one was run. Spins and tensors are averaged over it, since the supercell and its k-point often have less symmetry than the defect. Where they split like nuclei by more than that, the group found is too low. A shell is the nuclei of one element that lie about as far from the defect's middle and whose principal values match within about 5% of the largest, by symmetry or by chance. Its values are their mean, and its place, neighbours and axis are those of one of them. Only the defect's own atoms, those with the most spin and the most strongly coupled are given, and none that lies nearly as close to the defect's image in the next cell. The values are for one frozen structure, whose spin can be gathered on fewer atoms than ESR finds. A real centre that hops or tunnels between like distortions shows their average, and one on another of the host's sites may differ.", "approximate_point_group": "C1", "shells": [{"nucleus": "⁵³Cr", "count": 1, "role": "the defect's own and the one with the most spin in HSE06", "place_Å": "0.00 0.00 0.00", "neighbours": "6 O at 1.93 to 2.23 Å", "spin_on_each_atom": {"HSE06": 2.891, "DD-PBE0": 2.879, "r²SCAN": 2.846, "PBEsol": 2.805}, "spin_in_its_sphere_in_HSE06": {"s": 0.023, "p": 0.024, "d": 2.842}, "isotropic_a_MHz": {"HSE06": 31.6, "DD-PBE0": 31.2, "r²SCAN": 28.9, "PBEsol": 28.4}, "core's_part_of_a_in_HSE06_MHz": 55.7, "axial_b_MHz": {"HSE06": -1.22, "DD-PBE0": -1.23, "r²SCAN": -1.01, "PBEsol": -1.31}, "principal_values_in_HSE06_MHz": [33.3, 32.3, 29.2], "axis_of_b_in_HSE06": "0.40 -0.49 0.77", "quadrupole_coupling_eQVzz/h_MHz": {"HSE06": 6.37, "DD-PBE0": 6.37, "r²SCAN": 6.39, "PBEsol": 6.15}, "η_in_HSE06": 0.35}, {"nucleus": "¹⁷O", "count": 1, "place_Å": "-1.63 1.04 -0.09", "from_the_nearest_atom_with_the_most_spin_Å": 1.93, "neighbours": "1 Cr at 1.93 Å and 2 Zr at 2.02 to 2.14 Å", "spin_on_each_atom": {"HSE06": 0.024, "DD-PBE0": 0.026, "r²SCAN": 0.03, "PBEsol": 0.035}, "spin_in_its_sphere_in_HSE06": {"s": -0.001, "p": -0.001}, "isotropic_a_MHz": {"HSE06": 3.33, "DD-PBE0": 3.14, "r²SCAN": 1.17, "PBEsol": 3.23}, "core's_part_of_a_in_HSE06_MHz": 0.18, "axial_b_MHz": {"HSE06": 1.74, "DD-PBE0": 1.74, "r²SCAN": 1.58, "PBEsol": 1.83}, "principal_values_in_HSE06_MHz": [6.81, 1.65, 1.52], "axis_of_b_in_HSE06": "0.83 -0.44 0.34", "quadrupole_coupling_eQVzz/h_MHz": {"HSE06": -2.01, "DD-PBE0": -2.0, "r²SCAN": -1.9, "PBEsol": -1.9}, "η_in_HSE06": 0.43}, {"nucleus": "¹⁷O", "count": 1, "place_Å": "-0.68 -0.75 -1.66", "from_the_nearest_atom_with_the_most_spin_Å": 1.94, "neighbours": "1 Cr at 1.94 Å and 2 Zr at 2.05 to 2.07 Å", "spin_on_each_atom": {"HSE06": 0.007, "DD-PBE0": 0.008, "r²SCAN": 0.013, "PBEsol": 0.015}, "spin_in_its_sphere_in_HSE06": {"s": -0.001, "p": -0.011}, "isotropic_a_MHz": {"HSE06": 2.51, "DD-PBE0": 2.28, "r²SCAN": 0.87, "PBEsol": 1.99}, "core's_part_of_a_in_HSE06_MHz": -0.47, "axial_b_MHz": {"HSE06": 2.06, "DD-PBE0": 2.04, "r²SCAN": 1.79, "PBEsol": 2.08}, "principal_values_in_HSE06_MHz": [6.63, 1.07, -0.18], "axis_of_b_in_HSE06": "0.35 0.28 0.89", "quadrupole_coupling_eQVzz/h_MHz": {"HSE06": -1.94, "DD-PBE0": -1.96, "r²SCAN": -1.93, "PBEsol": -2.05}, "η_in_HSE06": 0.69}, {"nucleus": "¹⁷O", "count": 1, "place_Å": "-1.01 -1.51 0.94", "from_the_nearest_atom_with_the_most_spin_Å": 2.05, "neighbours": "1 Cr at 2.05 Å and 2 Zr at 2.06 to 2.14 Å", "spin_on_each_atom": {"HSE06": 0.009, "DD-PBE0": 0.011, "r²SCAN": 0.015, "PBEsol": 0.016}, "spin_in_its_sphere_in_HSE06": {"s": -0.002, "p": -0.009}, "isotropic_a_MHz": {"HSE06": 3.59, "DD-PBE0": 3.4, "r²SCAN": 1.6, "PBEsol": 3.39}, "core's_part_of_a_in_HSE06_MHz": -0.32, "axial_b_MHz": {"HSE06": 1.24, "DD-PBE0": 1.24, "r²SCAN": 1.12, "PBEsol": 1.39}, "principal_values_in_HSE06_MHz": [6.07, 2.84, 1.86], "axis_of_b_in_HSE06": "0.41 0.78 -0.47", "quadrupole_coupling_eQVzz/h_MHz": {"HSE06": -2.66, "DD-PBE0": -2.66, "r²SCAN": -2.59, "PBEsol": -2.67}, "η_in_HSE06": 0.31}, {"nucleus": "¹⁷O", "count": 1, "place_Å": "1.39 -1.29 2.05", "from_the_nearest_atom_with_the_most_spin_Å": 2.79, "neighbours": "3 Zr at 2.08 to 2.14 Å", "spin_on_each_atom": {"HSE06": 0.013, "DD-PBE0": 0.014, "r²SCAN": 0.015, "PBEsol": 0.018}, "spin_in_its_sphere_in_HSE06": {"s": 0.001, "p": 0.008}, "isotropic_a_MHz": {"HSE06": -2.86, "DD-PBE0": -2.94, "r²SCAN": -3.4, "PBEsol": -3.44}, "core's_part_of_a_in_HSE06_MHz": 0.43, "axial_b_MHz": {"HSE06": -0.98, "DD-PBE0": -0.99, "r²SCAN": -1.02, "PBEsol": -1.02}, "principal_values_in_HSE06_MHz": [-4.82, -1.92, -1.85], "axis_of_b_in_HSE06": "0.49 -0.49 0.72", "quadrupole_coupling_eQVzz/h_MHz": {"HSE06": 1.99, "DD-PBE0": 1.94, "r²SCAN": 1.86, "PBEsol": 1.71}, "η_in_HSE06": 0.36}, {"nucleus": "⁹¹Zr", "count": 1, "place_Å": "-2.40 0.36 -1.96", "from_the_nearest_atom_with_the_most_spin_Å": 3.12, "neighbours": "7 O at 2.05 to 2.27 Å", "spin_on_each_atom": {"HSE06": 0.002, "DD-PBE0": 0.002, "r²SCAN": 0.003, "PBEsol": 0.004}, "spin_in_its_sphere_in_HSE06": {"s": 0.002, "d": 0.001}, "isotropic_a_MHz": {"HSE06": -3.91, "DD-PBE0": -4.17, "r²SCAN": -3.62, "PBEsol": -4.84}, "axial_b_MHz": {"HSE06": -0.39, "DD-PBE0": -0.39, "r²SCAN": -0.37, "PBEsol": -0.42}, "principal_values_in_HSE06_MHz": [-4.69, -3.71, -3.33], "axis_of_b_in_HSE06": "0.79 -0.12 0.60", "quadrupole_coupling_eQVzz/h_MHz": {"HSE06": -23.3, "DD-PBE0": -23.2, "r²SCAN": -22.9, "PBEsol": -22.7}, "η_in_HSE06": 0.23}, {"nucleus": "¹⁷O", "count": 1, "place_Å": "1.14 1.45 -0.99", "from_the_nearest_atom_with_the_most_spin_Å": 2.09, "neighbours": "1 Cr at 2.09 Å and 3 Zr at 2.15 to 2.26 Å", "spin_on_each_atom": {"HSE06": 0.006, "DD-PBE0": 0.007, "r²SCAN": 0.01, "PBEsol": 0.011}, "spin_in_its_sphere_in_HSE06": {"s": -0.001, "p": -0.007}, "isotropic_a_MHz": {"HSE06": 2.3, "DD-PBE0": 2.16, "r²SCAN": 0.75, "PBEsol": 2.19}, "core's_part_of_a_in_HSE06_MHz": -0.32, "axial_b_MHz": {"HSE06": 0.8, "DD-PBE0": 0.8, "r²SCAN": 0.7, "PBEsol": 0.94}, "principal_values_in_HSE06_MHz": [3.9, 1.57, 1.44], "axis_of_b_in_HSE06": "0.72 0.58 -0.38", "quadrupole_coupling_eQVzz/h_MHz": {"HSE06": -1.85, "DD-PBE0": -1.87, "r²SCAN": -1.91, "PBEsol": -1.99}, "η_in_HSE06": 0.3}, {"nucleus": "⁹¹Zr", "count": 1, "place_Å": "0.52 -2.25 -2.35", "from_the_nearest_atom_with_the_most_spin_Å": 3.3, "neighbours": "7 O at 2.05 to 2.31 Å", "spin_on_each_atom": {"HSE06": 0.004, "DD-PBE0": 0.005, "r²SCAN": 0.006, "PBEsol": 0.009}, "spin_in_its_sphere_in_HSE06": {"s": 0.001, "d": 0.003}, "isotropic_a_MHz": {"HSE06": -2.63, "DD-PBE0": -2.65, "r²SCAN": -2.37, "PBEsol": -3.0}, "axial_b_MHz": {"HSE06": -0.33, "DD-PBE0": -0.33, "r²SCAN": -0.32, "PBEsol": -0.37}, "principal_values_in_HSE06_MHz": [-3.28, -2.49, -2.1], "axis_of_b_in_HSE06": "-0.15 0.79 0.59", "quadrupole_coupling_eQVzz/h_MHz": {"HSE06": -28.5, "DD-PBE0": -28.5, "r²SCAN": -28.2, "PBEsol": -28.1}, "η_in_HSE06": 0.03}], "agreement_between_methods": {"about": "Each is against HSE06. The overlap is 1 − Σ|s − s′|/Σ(|s| + |s′|) over all atoms, and is 1 where their spins are the same. The counts and the mean are over the shells above that have a principal value of 5 MHz or more in HSE06, and the mean is of the changes' sizes, in the principal value whose axis lies nearest to that of HSE06's largest. DD-PBE0 has nearly HSE06's share of exact exchange in this host, so their agreement is little test.", "DD-PBE0": {"overlap_of_the_atoms'_spins": 1.0, "shells_with_the_same_sign_of_a": "4 of 4", "same_strongest_shell": true, "mean_change_in_the_largest_principal_value_percent": 3}, "r²SCAN": {"overlap_of_the_atoms'_spins": 0.99, "shells_with_the_same_sign_of_a": "4 of 4", "same_strongest_shell": true, "mean_change_in_the_largest_principal_value_percent": 29}, "PBEsol": {"overlap_of_the_atoms'_spins": 0.97, "shells_with_the_same_sign_of_a": "4 of 4", "same_strongest_shell": true, "mean_change_in_the_largest_principal_value_percent": 5}}, "host_crystal": {"space_group": "P2_1/c", "primitive_cell_Å": ["5.1534 0.0000 -0.0098", "0.0000 5.2249 0.0000", "-0.8617 0.0000 5.2606"], "supercell_matrix": [[-1, -2, -1], [1, -2, 1], [-2, 1, 1]], "nearest_image_Å": 12.5}, "run_times": ["a rough start in PBEsol or PBEsol+U, an HSE06 relaxation, and the couplings in HSE06 and then in the three other methods, in VASP (144 atoms): 10,142 s on 16 vCPUs (AMD EPYC)."]}